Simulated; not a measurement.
{"formula": "Fe3Al", "space_group": "Fm-3m", "property": "magnetic moments under pressure", "method": {"name": "r²SCAN, from cells of slightly less and more volume with the shape and atoms relaxed, at 0 K", "program": "dft", "known_error": "In our tests of r²SCAN on three strongly magnetic metals, the net moment's fall with pressure was within 12% of the measured one in two of them, but three times too small in YFe₂, and in 29 crystals whose d ln m/d ln V was 1 or more, another meta-GGA found no magnetic order in half, and typically differed by a factor of two in the rest."}, "notes": ["The remaining notes are on the crystal's structure and ground state.", "A real form can lie above another if it is made at high pressure or temperature. DFT can also misrank two forms, as r²SCAN puts rutile above anatase, and hcp Co above bcc.", "r²SCAN puts the magnetic metals Cr, Fe and Co too low in energy beside many of their compounds, so one that has been made can seem unstable, most of all where that element is among its competing phases.", "r²SCAN can give a metal moments that are too large, or that the real one lacks, and can choose the wrong order."], "caution": "Some of these results are doubtful; see the notes after them.", "structure": {"cell": {"a": 5.785}, "sites": [["Fe", "4a", 0, 0, 0], ["Fe", "8c", 0.25, 0.25, 0.25], ["Al", "4b", 0.5, 0.5, 0.5]], "relaxed_in": "r²SCAN", "starting_structure": "a calculated one from the Materials Project"}, "values": {"log_moment_slope_with_log_volume": 0.75, "hydrostatic_bulk_modulus_GPa": 150}, "measured": ["The measured bulk modulus is 147 GPa, extrapolated to 0 K, from the speed of sound (quoted by Šesták et al., Nanomaterials, 2018).", "Crystals usually soften as they warm, so a modulus that is measured at room temperature tends to lie below the true one at 0 K.", "Measured: bulk modulus 136 GPa (298 K, isothermal).", "Measured: bulk modulus 147 GPa (sound velocities)."], "ground_state": {"method": "r²SCAN", "program": "dft", "energy_above_hull_meV_per_atom": 41, "magnetic_order": "ferromagnetic"}, "notes_on_the_results": {"notes": ["With 2% less and more volume (steps of 0.02 in ln V), and the shape and atoms relaxed, in the same magnetic order, the pressure changes by +3.15 and −2.83 GPa, which is a bulk modulus of 150 GPa.", "The integral of the spin density's size, which is 2.13 μB per atom, changes by −1.49% when squeezed and by +1.53% when stretched, so d ln m/d ln V is 0.75. The net moment changes by −0.110 and +0.117 μB per formula unit.", "Its elastic constants didn't settle whether the structure is mechanically stable, and these results are for it with its symmetry kept.", "The remaining notes are on the crystal's structure and ground state.", "Another structure of this formula, one from the Materials Project in space group Pm-3m, lies 34 meV per atom below the crystal."]}, "run_times": {"this_property": ["r²SCAN relaxation in a fixed cell, 3 runs (4 atoms, 16×16×16 k-mesh, spin-polarised, 1 step): 15 to 19 s each on 16 vCPUs (AMD EPYC), summing to 50 s."]}}